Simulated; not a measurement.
{"formula": "Ag2FeScO4", "space_group": "P-3m1", "property": "relaxed structure and formation energy", "method": {"name": "r²SCAN+U (U = 2.5 eV on Fe)", "program": "dft", "known_error": "On oxides and halides with a U in our tests, it missed measured formation enthalpies by 0.03 eV per atom and volumes by 1% on average. Its competing phases and elements may have used one too. Put on one zero, their energies agreed within 0.13 meV per atom in nine of ten, but about one magnetic run in fifty ended in another state."}, "notes": ["A learned potential took the relaxation's first steps, and DFT finished it. No distortion of lower symmetry was looked for, except any that an order of spins or orbitals brings, so the crystal may be unstable against one.", "The hull is built from a list of measured and predicted phases of these elements, in the same method. Most of those were relaxed by a learned potential and then loosely by DFT, which in a few left the potential's cell as it was.", "The energies of the metals with a U, and of O₂, F₂ and Cl₂, each have a shift that is fitted to measured formation enthalpies.", "A label such as O1 counts that element's sites, in the structure's order.", "The formation energy is relative to fcc Ag, Fe's fitted energy, hcp Sc (ferromagnetic in r²SCAN, unlike the real metal; the moments lower that metal by about 40 meV per Sc atom) and O₂'s fitted energy.", "Our list of phases has no other structure of this formula, so none was compared.", "Its gap is called direct or indirect in the zone of the magnetic cell, which is 4 times as large as the crystal's primitive cell and folds its bands.", "In our tests on oxides, the gap in r²SCAN with a U missed measured ones by 0.5 eV on average, and was about as often too wide as too narrow.", "r²SCAN+U can choose the wrong magnetic order, or give one to a crystal that really has none."], "caution": "Some of these results are doubtful; see the notes after them.", "structure": {"cell": {"a": 3.129, "c": 12.405}, "sites": [["Ag", "2d", "1/3", "2/3", 0.2472], ["Fe", "1a", 0, 0, 0], ["Sc", "1b", 0, 0, 0.5], ["O", "2d", "1/3", "2/3", 0.0793], ["O", "2d", "1/3", "2/3", 0.4149]], "relaxed_in": "r²SCAN+U (U = 2.5 eV on Fe)", "before_relaxation": {"source": "a calculated one from the Open Quantum Materials Database", "space_group": "P-3m1", "cell": {"a": 3.114, "c": 12.493}, "sites": [["Ag", "2d", "1/3", "2/3", 0.2473], ["Fe", "1a", 0, 0, 0], ["Sc", "1b", 0, 0, 0.5], ["O", "2d", "1/3", "2/3", 0.0801], ["O", "2d", "1/3", "2/3", 0.4146]]}}, "values": {"formation_energy_eV_per_atom": -1.857, "energy_above_hull_meV_per_atom": 13, "band_gap_eV": 1.89, "gap_is_direct": false, "least_direct_gap_eV": 1.92, "density_g_per_cm3": 6.01, "volume_Å3_per_atom": 13.15, "magnetic_order": "antiferromagnetic", "kind_of_order_is_decided_in_this_method": true, "net_moment_μB_per_formula_unit": 0.0, "dimensions_of_bonding": 3, "is_polar": false, "nearest_neighbours_Å": {"Fe–O": 2.06, "Ag–O": 2.08, "Sc–O": 2.09}, "neighbours": {"Ag": "2 O at 2.08 Å (180° apart) and 6 Ag at 3.13 Å", "Fe": "6 O at 2.06 Å [FeO₆ octahedron, angles 81 to 99°]", "Sc": "6 O at 2.09 Å [ScO₆ octahedron, angles 83 to 97°]", "O1": "3 Fe at 2.06 Å and 1 Ag at 2.08 Å", "O2": "1 Ag at 2.08 Å and 3 Sc at 2.09 Å"}, "shortest_distances_of_other_pairs_Å": {"Fe–Fe": 3.13, "Sc–Sc": 3.13, "Ag–Fe": 3.56, "Ag–Sc": 3.62}, "lowest_mixture_of_other_formulas": [{"formula": "AgFeO2", "space_group": "R-3m", "share_of_atoms": 0.5, "formation_energy_eV_per_atom": -1.168, "structure_is_from": "the Materials Project"}, {"formula": "AgScO2", "space_group": "P6_3/mmc", "share_of_atoms": 0.5, "formation_energy_eV_per_atom": -2.572, "structure_is_from": "the Materials Project"}], "energy_above_that_mixture_meV_per_atom": 13}, "notes_on_the_results": {"notes": ["Through its 6 O, Fe shares edges with 6 Fe. Through its 6 O, Sc shares edges with 6 Sc. That count leaves out Ag.", "In its magnetic order, a distortion shifts atoms by up to 0.01 Å, which is averaged out in the structure that is given.", "Occupations of the d shells' natural orbitals, out of 1 for each spin, with U = 2.5 eV on Fe: Fe, majority 1.00 × 3, 0.99 × 2 and minority 0.28, 0.27, 0.08 × 2, 0.07."]}, "run_times": {"relaxation_and_ground_state": ["The learned potential PET-OMat, first guess at the structure, which DFT may not use (8 atoms): 11 s on 4 vCPUs (Intel Xeon).", "r²SCAN+U single point, 10 runs (spin-polarised): from 8 s (8 atoms, 144 k-points, light settings) to 21 s (16 atoms, 72 k-points, light settings) on 4 vCPUs (AMD EPYC), summing to 2.4 min.", "r²SCAN+U single point, 8 runs (spin-polarised): from 11 s (32 atoms, 36 k-points, light settings) to 41 s (32 atoms, 144 k-points) on 16 vCPUs (AMD EPYC), summing to 3.1 min.", "r²SCAN+U relaxation, 2 runs (8 atoms, 144 k-points, spin-polarised): 15 s (5 steps) and 17 s (6 steps) on 4 vCPUs (AMD EPYC).", "r²SCAN+U relaxation, 3 runs (spin-polarised, 4 steps): from 13 s (16 atoms, 48 k-points) to 42 s (32 atoms, 25 k-points) on 16 vCPUs, summing to 69 s.", "r²SCAN+U search for the lowest filling of the orbitals (8 atoms, 36 k-points, spin-polarised, light settings): 75 s on 4 vCPUs (AMD EPYC).", "r²SCAN+U single point (8 atoms, 144 k-points, light settings): 9 s on 4 vCPUs (AMD EPYC).", "r²SCAN+U single point with band energies, 3 runs (32 atoms, 144 k-points, spin-polarised): from 49 s (bands at 10 k-points) to 86 s (bands at 43 k-points) on 16 vCPUs (AMD EPYC), summing to 3.4 min.", "Together these used 2.3 vCPU-hours."]}}